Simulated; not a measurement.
{"formula": "AlF3", "space_group": "Pm-3m", "property": "relaxed structure and formation energy", "method": {"name": "r²SCAN", "program": "dft", "known_error": "On oxides and halides in our tests, it missed measured formation enthalpies by 0.07 eV per atom and volumes by 1% on average. Its competing phases and elements may have used one too. Put on one zero, their energies agreed within 0.13 meV per atom in nine of ten, but about one magnetic run in fifty ended in another state."}, "notes": ["A learned potential took the relaxation's first steps, and DFT finished it. No distortion of lower symmetry was looked for, except any that an order of spins or orbitals brings, so the crystal may be unstable against one.", "The hull is built from a list of measured and predicted phases of these elements, in the same method. Most of those were relaxed by a learned potential and then loosely by DFT, which in a few left the potential's cell as it was.", "The formation energy is relative to fcc Al and F₂ molecules.", "A real form can lie above another if it is made at high pressure or temperature. DFT can also misrank two forms, as r²SCAN puts rutile above anatase, and hcp Co above bcc.", "The gap of a halide in r²SCAN is typically 25 to 35% too narrow, by our tests."], "values": {"formation_energy_eV_per_atom": -3.86, "energy_above_hull_meV_per_atom": 10, "cohesive_energy_eV_per_atom": 5.42, "band_gap_eV": 8.66, "gap_is_direct": false, "least_direct_gap_eV": 9.52, "density_g_per_cm3": 3.0, "volume_Å3_per_atom": 11.62, "magnetic_order": "none", "dimensions_of_bonding": 3, "is_polar": false, "nearest_neighbours_Å": {"Al–F": 1.8}, "neighbours": {"Al": "6 F at 1.80 Å [AlF₆ octahedron]", "F": "2 Al at 1.80 Å (180° apart)"}, "shortest_distances_of_other_pairs_Å": {"Al–Al": 3.6}, "lowest_mixture_of_other_formulas": [{"formula": "F2", "space_group": "C2/c", "share_of_atoms": 0.75, "formation_energy_eV_per_atom": -0.048, "structure_is_from": "the Materials Project"}, {"formula": "Al", "share_of_atoms": 0.25}], "energy_above_that_mixture_meV_per_atom": -3824}, "measured": ["Measured on AlF3 (R-3c): band gap 11.0 eV (approximate value).", "Measured on AlF3 (R-3c): cohesive energy 2067.5 kJ/mol (298 K, enthalpy of atomisation at 298.15 K).", "Measured on AlF3 (R-3c): cohesive energy 5.35 eV per atom (heats of formation).", "Measured on AlF3 (R-3c): density 3.197 g/cm³ (293 K).", "Measured on AlF3 (trigonal, R-3c): density 3.1 g/cm³.", "Measured on AlF3 (R-3c): formation enthalpy -1504 kJ/mol (298 K).", "Measured on AlF3 (trigonal, R-3c): formation enthalpy -1510 kJ/mol, or -3.913 eV/atom (298.15 K).", "Measured on AlF3 (R-3c): formation enthalpy -1510 kJ/mol (298 K).", "Measured on AlF3 (R-3c): volume 10.92 Å³/atom (diffraction)."], "structure": {"cell": {"a": 3.596}, "sites": [["Al", "1a", 0, 0, 0], ["F", "3d", 0.5, 0, 0]], "relaxed_in": "r²SCAN", "before_relaxation": {"source": "a calculated one from the Materials Project", "space_group": "Pm-3m", "cell": {"a": 3.589}, "sites": [["Al", "1a", 0, 0, 0], ["F", "3d", 0.5, 0, 0]]}}, "notes_on_the_results": {"notes": ["Through its 6 F, Al shares corners with 6 Al (Al–F–Al 180°).", "The crystal lies 10 meV per atom above another structure of this formula, a measured one (COD 1000467) in space group R-3c. That structure has a formation energy of −3.870 eV per atom and 10.8 Å³ per atom, and is listed with 8 atoms in its primitive cell. On its own mesh of k-points, that structure's gap is 9.1 eV in r²SCAN.", "The relaxed crystal is itself among the listed phases, one from the Materials Project, and the Materials Project or the COD lists a sample in its space group.", "No moments survive from a start with parallel spins.", "The band gap is indirect, from R to Γ. The least direct gap lies at Γ."]}, "run_times": {"relaxation_and_ground_state": ["The learned potential PET-MAD, first guess at the structure, which DFT may not use (4 atoms): 9 s on 4 vCPUs (AMD EPYC).", "r²SCAN single point, 2 runs (4 atoms): 3 s (256 k-points, spin-polarised) and 3 s (864 k-points) on 4 vCPUs (AMD EPYC).", "r²SCAN relaxation (4 atoms, 256 k-points, 5 steps): 4 s on 4 vCPUs (AMD EPYC).", "r²SCAN single point with band energies, 2 runs (4 atoms, 256 k-points): 3 s (bands at 55 k-points) and 4 s (bands at 4 k-points) on 4 vCPUs (AMD EPYC).", "Together these used 1.7 vCPU-minutes."]}}